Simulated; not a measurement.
{"formula": "TiMn2", "space_group": "Pmma", "property": "relaxed structure and ground state", "method": {"name": "PBE0", "program": "dft", "in_general": "The crystal is relaxed with density functional theory in a plane-wave PAW code, using PBE0, a hybrid functional with a quarter of exact exchange, with spin. DFT starts from a learned potential's guess (PET-MAD or PET-OMat) where that lies near the starting structure, and from the starting structure too where the guess goes far. A few collinear magnetic orders are tried wherever a moment survives, and the relaxation keeps the starting symmetry unless such an order lowers it. All this is at 0 K, for perfectly ordered crystals, without zero-point energy, spin–orbit coupling, a Hubbard U or long-range dispersion forces. Here r²SCAN relaxes each crystal first and searches its magnetic orders. PBE0 then relaxes it again on a coarser k-mesh, and its energy is corrected to the usual mesh by the change that r²SCAN shows between the two. In HSE06, where we tested it, that leaves an error of about 2 meV per atom in an insulator, and up to 20 in a metal. Where both functionals give a crystal no moments and a gap of over 0.15 eV, and r²SCAN shows that the coarser mesh displaces its structure, that is corrected in the same way.", "caveats": ["In a magnetic alloy or element, PBE0 has several states of the d orbitals, and one of lower symmetry may lie below this one. In our tests in HSE06 one did in four of eight such metals, by 0.04 to 0.21 eV per atom."]}, "notes": ["In a magnetic alloy or element, PBE0 has several states of the d orbitals, and one of lower symmetry may lie below this one. In our tests in HSE06 one did in four of eight such metals, by 0.04 to 0.21 eV per atom.", "PBE0 began from r²SCAN's result, and ran on a coarser k-mesh. Its energy is corrected to the usual mesh by the change that r²SCAN shows between the two, which in a metal leaves it uncertain by 5 to 20 meV per atom."], "structure": {"cell": {"a": 8.308, "b": 5.341, "c": 9.009}, "sites": [["Ti", "4i", 0.0681, 0, 0.3528], ["Ti", "4j", 0.0708, 0.5, 0.8538], ["Mn", "2a", 0, 0, 0], ["Mn", "2d", 0, 0.5, 0.5], ["Mn", "2e", 0.25, 0, 0.8246], ["Mn", "2f", 0.25, 0.5, 0.3245], ["Mn", "4k", 0.25, 0.2422, 0.584], ["Mn", "4k", 0.25, 0.2572, 0.0852]], "relaxed_in": "PBE0", "starting_structure": "a measured one from the Crystallography Open Database", "before_relaxation": {"space_group": "P6_3/mmc", "cell": {"a": 4.833, "c": 7.938}, "sites": [["Ti", "4f", "1/3", "2/3", 0.064], ["Mn", "2a", 0, 0, 0], ["Mn", "6h", 0.8279, 0.6558, 0.25]]}}, "values": {"volume_Å3_per_atom": 16.66, "density_g_per_cm3": 5.24, "formation_energy_eV_per_atom": 0.073, "band_gap_eV": 0.0, "magnetic_order": "ferrimagnetic", "net_spin_moment_μB_per_formula_unit": 0.04, "largest_atomic_spin_moment_μB": 3.98}, "measured": ["Measured at an unlisted temperature, in space group P6_3/mmc: a = 4.833 Å and c = 7.938 Å (Portugaliae physica 17, 173, 1986; COD 1523418). The relaxed volume is 24.5% larger. The relaxed crystal is less symmetric than the measured one: its cell's shape differs by strains of up to 2.7%, and its atoms are displaced by up to 0.19 Å. The measured crystal has half as many atoms in its primitive cell."], "notes_on_the_results": {"notes": ["Relaxed TiMn₂: space group Pmma, which is within 0.1 Å of space group Cmcm, 24 atoms in the primitive cell, 16.66 Å³ per atom, 5.24 g/cm³", "The crystal began in space group P6_3/mmc with 12 atoms in the primitive cell, and lost some of that symmetry.", "Neighbours: Ti1 and Ti2 have 12 Mn at 2.87 to 3.24 Å and 4 Ti (2 at 2.88 to 3.02 and 2 at 3.45 Å). Mn1, Mn2, Mn3, Mn4 and Mn5 have 6 Mn at 2.52 to 2.75 Å and 6 Ti at 2.88 to 3.24 Å [icosahedron]. Mn6 has 6 Mn at 2.52 to 2.75 Å and 6 Ti (2 at 2.87, 2 at 3.01 and 2 at 3.16 Å) [icosahedron].", "Formation energy: 0.073 eV per atom, from ω-Ti (space group P6/mmm, ferrimagnetic in the lowest state that our search found in PBE0, unlike the real metal; PBE0 puts this form 38 meV per atom lower than hcp Ti) and antiferromagnetic δ-Mn (space group Im-3m, not its usual form).", "Magnetism: ferrimagnetic, with a net moment of 0.04 μB per formula unit (μ₀M = 0.009 T). Spins are opposed in all of the Mn4–Mn6 pairs at 2.52 Å and in all of the Mn3–Mn5 pairs at 2.52 Å. The moments within atomic spheres, whose radii are about 0.4 of each atom's shortest bond and so grow with it, are Ti1 −0.98, Ti2 1.04, Mn1 3.97, Mn2 −3.98, Mn4 3.95, Mn3 −3.95, Mn5 3.92, Mn6 −3.93 μB. This order is the lowest that a search in r²SCAN found from 40 collinear starts.", "r²SCAN had relaxed the crystal to 14.18 Å³ per atom.", "Band gap (PBE0): none, so it is a metal."]}, "run_times": {"this_calculation": ["The learned potential PET-OMat, first guess at the structure, which DFT may not use (12 atoms): 8 s on 4 vCPUs (Intel Xeon).", "r²SCAN single point, 7 runs (12 atoms, spin-polarised): from 26 s to 3.0 min (both of those: 75 k-points) on 4 vCPUs, summing to 7.7 min.", "r²SCAN single point, 4 runs (spin-polarised, light settings): from 57 s (12 atoms, 320 k-points) to 25 min (24 atoms, 160 k-points) on 16 vCPUs, summing to 41 min.", "r²SCAN relaxation, 9 runs (spin-polarised): from 12 s (12 atoms, 320 k-points, 6 steps) to 35 s (24 atoms, 128 k-points, 8 steps) on 16 vCPUs, summing to 3.4 min.", "r²SCAN single point, 12 runs (12 atoms): from 9 s (320 k-points, light settings) to 76 s (245 k-points, spin-polarised, light settings) on 4 vCPUs, summing to 7.4 min.", "r²SCAN single point, 29 runs (spin-polarised): from 8 s to 74 s (both of those: 12 atoms, 320 k-points, light settings) on 16 vCPUs, summing to 14 min.", "PBE0 single point, 2 runs (24 atoms, 54 k-points, spin-polarised): 19 to 26 min each on 32 vCPUs (AMD EPYC).", "PBE0 single point, 2 runs (12 atoms, 108 k-points, spin-polarised): 3.6 to 13 min each on 16 vCPUs (Intel Xeon).", "PBE0 relaxation (24 atoms, 54 k-points, spin-polarised, 12 steps): 1.7 h on 32 vCPUs (AMD EPYC).", "PBE0 relaxation, 2 runs (12 atoms, spin-polarised): 15 min (75 k-points, 4 steps) and 25 min (108 k-points, 13 steps) on 16 vCPUs.", "Together these used 111 vCPU-hours."]}}